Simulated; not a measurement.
{"formula": "C18H12F4I2N2", "space_group": "P-1", "property": "orbital make-up of the electronic states", "method": {"name": "r²SCAN+rVV10, with Löwdin's projections of the states", "program": "our DFT code", "known_error": "In our tests on 61 crystals, our DFT code and VASP agreed within 0.05 eV on a centre and 1 point on a share nine times in ten, but another choice of orbitals often changes a share by 10 to 60% of itself, and typically moves a centre by 0.1 eV, or by 0.3 for an early metal's d and 0.7 for a metal's p."}, "notes": ["Our DFT code projects the states on free atoms' orbitals, made orthogonal by Löwdin's method, and our own script averages over energy, so counts and shares are approximate.", "A shell's centre is the mean energy of the middle 80% of its filled states, over all its element's atoms, and its marks are the means around their 10% and 90% points. Its count includes its share of the bonds, so a formally empty shell has one too.", "Energies are from the valence-band top, and states are counted down to −12 eV. A shell may have gaps between its marks, so its centre is a mean and needn't be a level. Weight in a distant band can pull a mark far out, and the centre too.", "The shares of the highest filled and the lowest empty state are means over any states that are degenerate with them. Those within 0.3 eV can differ, since a flatter band nearby can outweigh that state.", "The rest of the states lies in shells that aren't named, such as most elements' outer s, or in no orbital, as between the atoms.", "These states are calculated without spin–orbit coupling, which would split I 5p.", "The remaining notes are on the crystal's structure and ground state.", "In a crystal of molecules, the gap in r²SCAN+rVV10 was typically 35 to 45% narrower than by G₀W₀ in our tests."], "caution": "Some of these results are doubtful; see the notes after them.", "values": {"filled_shells": {"C 2p": {"electrons_per_atom": 2.7, "centre_eV": -5.1, "lower_mark_eV": -10.0, "upper_mark_eV": -1.1}, "H 1s": {"electrons_per_atom": 0.7, "centre_eV": -5.66, "lower_mark_eV": -10.2, "upper_mark_eV": -2.8}, "N 2p": {"electrons_per_atom": 3.6, "centre_eV": -3.88, "lower_mark_eV": -9.6, "upper_mark_eV": -0.9}, "I 5p": {"electrons_per_atom": 4.8, "centre_eV": -1.56, "lower_mark_eV": -4.6, "upper_mark_eV": -0.4}, "F 2p": {"electrons_per_atom": 5.2, "centre_eV": -6.36, "lower_mark_eV": -9.5, "upper_mark_eV": -3.6}}, "shares_within_0.3_eV_of_the_valence_band_top_percent": {"I 5p": 55, "C 2p": 37, "F 2p": 5, "N 2p": 1, "the rest": 1}, "shares_within_0.3_eV_of_the_conduction_band_bottom_percent": {"C 2p": 66, "N 2p": 20, "I 5p": 3, "H 1s": 2, "F 2p": 1, "the rest": 8}, "shares_of_the_highest_filled_state_percent": {"I 5p": 51, "C 2p": 41, "F 2p": 6, "N 2p": 1, "the rest": 1}, "shares_of_the_lowest_empty_state_percent": {"C 2p": 62, "N 2p": 18, "I 5p": 5, "H 1s": 3, "F 2p": 2, "the rest": 10}}, "structure": {"cell": {"a": 4.995, "b": 9.393, "c": 10.37, "alpha": 64.88, "beta": 84.18, "gamma": 88.76}, "sites": [["C", "2i", 0.0198, 0.2216, 0.3772], ["C", "2i", 0.0063, 0.4626, 0.1875], ["C", "2i", 0.063, 0.0434, 0.8568], ["C", "2i", 0.1386, 0.8812, 0.0959], ["C", "2i", 0.2053, 0.9222, 0.9514], ["C", "2i", 0.2136, 0.4947, 0.7452], ["C", "2i", 0.2006, 0.7459, 0.5479], ["C", "2i", 0.3218, 0.6006, 0.6093], ["C", "2i", 0.4498, 0.444, 0.4701], ["H", "2i", 0.1211, 0.1102, 0.4227], ["H", "2i", 0.0948, 0.5428, 0.0818], ["H", "2i", 0.301, 0.3804, 0.799], ["H", "2i", 0.2763, 0.8324, 0.4423], ["H", "2i", 0.2952, 0.5027, 0.399], ["H", "2i", 0.3569, 0.3389, 0.5583], ["N", "2i", 0.1223, 0.3233, 0.2473], ["I", "2i", 0.4978, 0.8031, 0.874], ["F", "2i", 0.1128, 0.0873, 0.7153], ["F", "2i", 0.2746, 0.7694, 0.1944]], "relaxed_in": "r²SCAN+rVV10", "starting_structure": "a measured one from the Crystallography Open Database"}, "ground_state": {"method": "r²SCAN+rVV10", "program": "our DFT code", "energy_above_hull_meV_per_atom": 343, "magnetic_order": "none"}, "notes_on_the_results": {"notes": ["What a shell has below the lowest energy that is counted, as in the 2s bands of N, O and F, is left out, so its count can be short. That limit may run through a band here, so the marks and centres of H 1s may depend on it.", "The remaining notes are on the crystal's structure and ground state.", "Its volume ends 8% smaller than in the measured structure from which it began. The calculation leaves out thermal and zero-point expansion."]}, "run_times": {"this_property": ["Our DFT code, r²SCAN+rVV10 single point with density of states (38 atoms, 45 k-points, 462-point k-mesh for the density of states): 76 s on 16 vCPUs (AMD EPYC)."]}}